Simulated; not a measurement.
{"formula": "Mg", "space_group": "P6_3/mmc", "property": "relaxed structure and ground state", "method": {"name": "r²SCAN-L", "program": "VASP 6.6.1", "in_general": "The crystal is relaxed with density functional theory in VASP, a plane-wave PAW code, using r²SCAN-L, a meta-GGA functional that takes the density's Laplacian in place of the orbitals' kinetic energy, with spin. DFT starts from a learned potential's guess (PET-MAD or PET-OMat) where that lies near the starting structure, and from the starting structure too where the guess goes far. A few collinear magnetic orders are tried wherever a moment survives, and the relaxation keeps the starting symmetry unless such an order lowers it. All this is at 0 K, for perfectly ordered crystals, without zero-point energy, spin–orbit coupling, a Hubbard U or long-range dispersion forces. VASP gives the energies, forces and stresses, and our own optimiser moves the atoms and the cell, with the stress corrected for the finite cutoff. With moments it converges badly in VASP at these settings. In our tests on 16 small magnets a tenth of its runs failed, and only four crystals had a result after four or more hours on 16 CPUs. Four elements that it doesn't take here converged in it to energies that seem too low by over 0.1 eV per atom, and a compound could do the same."}, "structure": {"cell": {"a": 3.133, "c": 5.138}, "sites": [["Mg", "2c", "1/3", "2/3", 0.25]], "relaxed_in": "r²SCAN-L", "starting_structure": "a measured one from the Crystallography Open Database", "before_relaxation": {"space_group": "P6_3/mmc", "cell": {"a": 3.209, "c": 5.21}, "sites": [["Mg", "2c", "1/3", "2/3", 0.25]]}}, "values": {"volume_Å3_per_atom": 21.84, "density_g_per_cm3": 1.85, "formation_energy_eV_per_atom": 0.0, "band_gap_eV": 0.0, "magnetic_order": "none"}, "measured": ["Measured at 298 K: a = 3.209 Å and c = 5.210 Å (Straumanis, Journal of Applied Physics, 1949; COD 9012001). The relaxed volume is 6.0% smaller."], "notes_on_the_results": {"notes": ["Relaxed Mg: space group P6_3/mmc, 2 atoms in the primitive cell, 21.84 Å³ per atom, 1.85 g/cm³", "Neighbours: Mg has 12 Mg (6 at 3.13 and 6 at 3.14 Å) [anticuboctahedron].", "Formation energy: 0.000 eV per atom, from hcp Mg (space group P6_3/mmc).", "Magnetism: no moments survive from a start with parallel spins.", "Band gap (r²SCAN-L): none, so it is a metal. The density of states at the Fermi level, averaged over about 0.1 eV, is 0.37 per eV per atom."]}, "run_times": {"this_calculation": ["VASP, r²SCAN-L single point (2 atoms, 144 k-points, spin-polarised, light settings): 95 s on 4 vCPUs (AMD EPYC).", "The learned potential PET-OMat, finite-difference Hessian to precondition DFT's relaxation, 2 runs (2 atoms): 9 to 10 s each on 4 vCPUs.", "VASP, r²SCAN-L relaxation (2 atoms, 1,352 k-points, 4 steps): 87 s on 4 vCPUs (Intel Xeon).", "VASP, r²SCAN-L relaxation (2 atoms, 3,179 k-points, 4 steps): 2.5 min on 16 vCPUs (AMD EPYC).", "VASP, r²SCAN-L single point with band energies (2 atoms, 1,352 k-points, bands at 218 k-points): 39 s on 4 vCPUs (Intel Xeon).", "Together these used 57 vCPU-minutes."]}}